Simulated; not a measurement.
{"series": "decomposition of an adsorbed fragment, as the site changes (reaction: AsH* → As* + H*; crystal: Ge; face: (001)-2×1; cover of the other sites: none)", "what_changes": "the site", "about": "These values are gathered from the members' own records, and the series may have further members that aren't given here. A pair of members is compared in the methods that have both. The methods disagree on it if two put it in opposite orders, each by more than any stated margin, and it's otherwise too close to tell if one is within that margin. Signs are counted likewise. A percentage is null where the mean size is within the margin. Agreement between methods doesn't show that they're right.", "quantities": [{"quantity": "the reaction energy, in eV", "methods_and_checks": ["Plane-wave PAW DFT on slabs in the DFT code, with no zero-point terms. A learned potential proposed the structures, r²SCAN+rVV10 converged them, and any other method is a single point on those. This sort of step missed our check against measurements. Against a barrier that we estimated from the measured lifetime of SiH₃ on Si(001) and an assumed prefactor, with zero-point terms added and the lowest of our mechanisms, r²SCAN+rVV10 was 0.34 eV too low (36% of its size). On the same structures the error was 0.34 eV (37%) in HSE06-D3(BJ), 0.53 eV (56%) in rev-vdW-DF2, 0.40 eV (43%) in RPBE. RPBE has no dispersion term, so can put a state that dispersion binds, as it does a large adsorbed molecule, far too high. The methods' agreement is therefore also counted without it."], "members": [{"member": "bridging neighbouring atoms of two dimers in one row (Ge and Ge)", "note": "Its own record lists a doubt.", "r²SCAN+rVV10": -0.37, "HSE06-D3(BJ)": -0.3, "rev-vdW-DF2": -0.26, "RPBE": -0.18}, {"member": "bridging the two atoms of one dimer (Ge and Ge)", "r²SCAN+rVV10": 0.14, "HSE06-D3(BJ)": 0.17, "rev-vdW-DF2": 0.05, "RPBE": 0.12}], "agreement": {"margin": 0.03, "all methods but RPBE": {"on_each_member's_sign": {"agree": 2, "disagree": 0}, "on_each_pair's_order": {"agree": 1, "disagree": 0}}, "all methods": {"on_each_member's_sign": {"agree": 2, "disagree": 0}, "on_each_pair's_order": {"agree": 1, "disagree": 0}}, "HSE06-D3(BJ) against r²SCAN+rVV10": {"on_each_member's_sign": {"agree": 2, "disagree": 0}, "on_each_pair's_order": {"agree": 1, "disagree": 0}, "mean_difference": 0.05, "mean_absolute_difference_as_percent_of_the_mean_size": 19.6, "mean_absolute_difference_in_changes_between_members_as_percent_of_their_mean_size": 7.8}, "rev-vdW-DF2 against r²SCAN+rVV10": {"on_each_member's_sign": {"agree": 2, "disagree": 0}, "on_each_pair's_order": {"agree": 1, "disagree": 0}, "mean_difference": 0.01, "mean_absolute_difference_as_percent_of_the_mean_size": 39.2, "mean_absolute_difference_in_changes_between_members_as_percent_of_their_mean_size": 39.2}, "RPBE against r²SCAN+rVV10": {"on_each_member's_sign": {"agree": 2, "disagree": 0}, "on_each_pair's_order": {"agree": 1, "disagree": 0}, "mean_difference": 0.085, "mean_absolute_difference_as_percent_of_the_mean_size": 41.2, "mean_absolute_difference_in_changes_between_members_as_percent_of_their_mean_size": 41.2}}}]}